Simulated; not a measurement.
{"formula": "Hf3Au2In3", "space_group": "P-62m", "property": "optical response and colour of a metal", "method": {"name": "r²SCAN", "program": "dft", "known_error": "In our tests on 21 metals, its reflectance near 633 nm missed the measured one by 4 percentage points in the median, but by 19 to 28 in copper, TiN and AuAl₂, and in an earlier test by 38 in VN."}, "notes": ["The spectrum is that of independent particles, without local fields or spin–orbit coupling. The free electrons' damping isn't calculated, but taken as 0.1 eV. The transitions between bands are smeared by 0.1 eV, and their lifetimes, which would smooth peaks and dips, are left out.", "A reflectance is a flat surface's at normal incidence, and the colour is that of its mirror reflection in daylight. They and ε are means over polarisations. The film is free-standing and has that mean ε, and the sunlight is AM1.5G. The sphere is far smaller than the wavelength, and a value for a range is a mean over photon energy.", "r²SCAN puts the filled d bands of Au too high, so any transitions from them begin too low, in a true metal by some tenths of an eV.", "The lowest plasmon is taken as the first energy at which ε₁ rises through zero with an ε₂ under 2, or under 5 if that zero is sharp. The strongest peak of energy loss can lie far higher. Over 8 eV ε₁ often grazes zero, so the plasmon can be many eV wide, and another zero could have counted. Its energy hasn't been tested against measurement."], "structure": {"cell": {"a": 7.734, "c": 3.203}, "sites": [["Hf", "3f", 0.398, 0, 0], ["Au", "2d", "1/3", "2/3", 0.5], ["In", "3g", 0.7662, 0, 0.5]], "relaxed_in": "r²SCAN", "starting_structure": "a calculated one from the Alexandria database"}, "values": {"unscreened_plasma_energy_of_free_electrons_eV": 3.28, "least_unscreened_plasma_energy_over_polarisations_eV": 2.52, "polarisation_of_plasmon_and_onset": "along c", "lowest_plasmon_eV": 13.45, "interband_onset_eV": null, "reflectance_percent": {"450 nm": 52, "550 nm": 50, "633 nm": 60, "650 nm": 61}, "permittivity_at_633_nm": {"ε1": -5.2, "ε2": 20}, "interband_ε2": {"0.5 eV": 48, "0.75 eV": 44, "1 eV": 44, "1.25 eV": 40, "1.5 eV": 37, "2 eV": 19, "3 eV": 15, "5 eV": 9.5}, "plasmonic_quality_−ε1/ε2_at_633_nm": 0.26, "colour_CIELAB": {"L*": 77, "a*": 6, "b*": 1, "C*": 6}, "sunlight_absorbed_by_an_opaque_piece_percent": 41, "daylight_through_a_10_nm_film_percent": 25, "width_of_hyperbolic_range_eV": 0.0, "absorption_of_a_small_sphere_in_water_um2_per_um3": {"400 to 700 nm": 15, "700 to 1350 nm": 3.7}, "mean_interband_ε2_from_800_to_2500_nm": 43}, "ground_state": {"method": "r²SCAN", "program": "dft", "energy_above_hull_meV_per_atom": 62, "magnetic_order": "none"}, "notes_on_the_results": {"notes": ["The free electrons' plasma energy is 3.28 eV (2.5 across c and 4.4 along c). The plasmon is given for light polarised along c, where the crystal conducts best. That polarisation's ε₁ first rises through zero at 0.44 eV, but with an ε₂ of 62 that is too damped to count as a plasmon. The lowest zero that is sharp, or has little loss, is the plasmon at 13.45 eV.", "Up to 8 eV, the mean ε₂ of the transitions between bands has a local peak of 58 at 0.6 eV. For light polarised along c, the ε₂ of the transitions between bands is already over 1 at 0.3 eV, the lowest energy that is looked at, so no onset is given. A clear window, in which it stays under 1 just above the plasmon, is looked for only where the plasmon lies under 5 eV.", "At 633 nm, depending on the polarisation, it reflects 58% across c and 62% along c, a contrast of 4 points.", "The absorption of a small sphere of it in water has no strong, clear peak between 0.5 and 5 eV, but rises to 55 μm² per μm³ by 5 eV. The sphere's plasmon needs ε₁ near −3.5 and a small ε₂.", "From 2.86 eV to 3.52 eV, ε₁ is negative for one polarisation and positive for another, and that is the widest of several such stretches. But to count as hyperbolic it has to be larger in size than ε₂ in both, and no such range is 0.05 eV wide. Within that stretch it comes nearest at 3.28 eV, where ε is −1.8 + 14i across c and 2.0 + 14i along c."]}, "run_times": {"this_property": ["r²SCAN single point with independent-particle optics (8 atoms, 504 k-points, 143 bands, k·p interpolation between the k-points): 1.8 min on 4 vCPUs (AMD EPYC)."]}}